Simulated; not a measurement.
{"fragment": "CH2CC", "formula": "C3H2", "face": "Al₃Ta(110)", "about": "Part of a network of reactions for the thermal atomic layer deposition of Al3Ta on itself. The slab was cut from the crystal at rev-vdW-DF2's lattice (a = 3.846, c = 8.550 Å), and is 8.1 Å thick, with its lowest 57% of atoms held and Al outermost. In rev-vdW-DF2 it had the lowest surface energy of 23 endings of 9 low-index faces that aren't polar, each in its smallest cell, at chemical potentials midway between those of the film's equilibria with its two neighbouring solids. In rev-vdW-DF2's tests of this slab with Cl, CO and an adatom, a finer k-mesh than the energies' moved an energy of adsorption by up to 0.01 eV (0.7%), a wider cell (where the site was the same) by 0.01 eV (0.6%), and more held layers by 0.04 eV (2.3%), where the percentages are of those energies' mean size.", "method": "Plane-wave PAW DFT. rev-vdW-DF2 made the structures and vibrations, from starts that learned potentials proposed, and r²SCAN+rVV10, optB88-vdW and RPBE are single points on those structures. optB88-vdW is close kin to rev-vdW-DF2, so their agreement shows little, and RPBE has no dispersion, so it binds large fragments too weakly. A star marks what is adsorbed. Each fragment is alone in its cell on a clean face, where a film that grows is crowded and rough. Energies are electronic, with no zero-point energy unless they say so. The slab is Al66Ta18, with its lowest 48 atoms held, in a cell of 1.40 nm² by 25 Å, with a dipole correction. Its k-mesh is 2×2 shifted for structures and 3×3 for energies, which are extrapolated from a Gaussian smearing of 0.2 eV. Each energy had a search for lower electronic states. rev-vdW-DF2's also tested for a magnet, and the other methods have spin only where it found one. Free molecules and solids were relaxed in rev-vdW-DF2 too, in cells and meshes of their own, and each method has one cutoff for them and the slab. Atoms count as bonded within 1.22 times the sum of their covalent radii plus 0.1 Å, and hollows of different stacking aren't told apart. Wavenumbers are with the slab held still, so by the reduced mass the stretch of a bond to one of its atoms is too low, by up to about half where that atom is much the lighter.", "search": "The learned potential PET-MAD relaxed 112 starts, which were made by docking it at random sites. It then tried 64 changes to the lowest. Another learned potential relaxed 144 more starts. DFT relaxed 5 of the proposed structures.", "known_errors": ["Against 9 binding energies of H, O and small molecules on Ru, Rh and Ir, derived from measurements, the mean absolute error was 0.33 eV (29% of the mean size) in rev-vdW-DF2, 0.49 (43%) in r²SCAN+rVV10, 0.33 (29%) in optB88-vdW and 0.29 (25%) in RPBE. In rev-vdW-DF2, all of them were too strong. RPBE's error is mostly that of NH₃ and two alkanes, which it binds too weakly or not at all. In rev-vdW-DF2, 7 differences between them of over 0.2 eV (0.61 on average) were 25% off, and 100% had the right sign. So rev-vdW-DF2 missed our pass mark (0.2 eV and 25%, with differences under 50% off and 85% right in sign). Trends between faces are barely tested. No measured case had a halogen, a precursor or a large ligand, or was on Mo or a compound.", "A random 75 early fragments were searched again, about three times as hard and from another seed. In rev-vdW-DF2 that found a state over 0.1 eV lower (3% of a mean formation energy) in 6 of them, by at most 0.8 eV. The larger ones among them had had about 50 to 65 starts on PET-MAD, where later ones have 112."], "first_starts_that_became_something_else_on_PET-MAD": {"cyclo[CCCH2]*": 1}, "formation_energy_eV": {"reaction": "3 CH4(g) → CH2CC* + 5 H2(g)", "rev-vdW-DF2": 4.2, "r²SCAN+rVV10": 4.7, "optB88-vdW": 4.15, "RPBE": 5.09, "range": "0.94 eV, 21% of their mean size (0.55 eV without RPBE)", "signs": "agree"}, "in_rev-vdW-DF2": {"bonded": "C to 2 Al and 1 Ta; C to 1 Al and 1 Ta; C to 1 Al", "bonds_to_the_slab_Å": {"C1–Al(s)": [1.97, 2.0], "C1–Ta(s)": [2.39], "C2–Ta(s)": [2.34], "C2–Al(s)": [2.47], "C3–Al(s)": [2.21]}, "own_bonds_Å": {"C1–C2": 1.35, "C2–C3": 1.41, "C3–H4": 1.1, "C3–H5": 1.1}, "bader_charge_e": -2.28, "bader_charges_e": {"C1": -1.43, "C2": -0.49, "C3": -0.41, "H4": 0.01, "H5": 0.04}, "work_function_eV": {"clean": 4.01, "with_it": 3.97}, "d_band_centre_of_the_bonded_atoms_when_clean_eV": 0.47, "largest_move_of_a_slab_atom_Å": 0.18, "wavenumbers_cm-1": "144 209 289 308 344 464 501 585 813 1001 1016 1391 1508 2931 3017", "poses_and_their_eV_above_it_on_the_structures_mesh": [["C to 2 Al and 1 Ta; C to 1 Al and 1 Ta; C to 1 Al", 0.0], ["C to 2 Al and 1 Ta; C to 1 Ta", 0.02], ["C to 1 Al and 1 Ta; C to 2 Al; C to 1 Al", 0.49]], "structure_Å": "C1 0.00 0.00 0.89; C2 -0.01 1.34 1.09; C3 -0.51 2.32 1.98; H4 0.02 3.28 2.07; H5 -0.94 1.99 2.94; Ta(s) 0.08 1.09 -1.23; Al(s) 1.49 -1.06 0.09; Al(s) -1.44 -1.09 0.10; Al(s) -1.39 3.15 0.14"}, "run_times": ["a search for a fragment's poses with the learned potential PET-MAD (89 atoms): 597 s on 16 vCPUs (Intel Xeon).", "relaxations with a learned potential, and not DFT (89 atoms): 20 s on one shared H100.", "rev-vdW-DF2 relaxation of a slab, 6 runs (84 to 89 atoms): 35 to 232 s each on 16 vCPUs (AMD EPYC, Intel Xeon).", "rev-vdW-DF2 single point on a slab, with a search for lower electronic states, 4 runs (84 to 89 atoms): 18 to 348 s each on 16 vCPUs (AMD EPYC, Intel Xeon).", "r²SCAN+rVV10 single point on a slab, with a search for lower electronic states, 2 runs (84 to 89 atoms): 115 to 126 s each on 16 vCPUs (AMD EPYC).", "optB88-vdW single point on a slab, with a search for lower electronic states, 2 runs (84 to 89 atoms): 29 to 60 s each on 16 vCPUs (AMD EPYC).", "RPBE single point on a slab, with a search for lower electronic states, 2 runs (84 to 89 atoms): 28 to 59 s each on 16 vCPUs (AMD EPYC, Intel Xeon).", "rev-vdW-DF2 force constants of an adsorbate by finite differences in the DFT code (89 atoms): 402 s on 16 vCPUs (AMD EPYC)."]}